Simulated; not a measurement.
{"formula": "Y6Al2Sn", "space_group": "Immm", "property": "Mössbauer parameters", "of": {"nucleus": "119Sn"}, "method": {"name": "r²SCAN", "program": "dft", "known_error": "These runs use the DFT code's usual PAW data, as the ground state did."}, "notes": ["The parameters are for atoms at rest. Velocities are for the γ ray of 23.87 keV. The splitting has the sign of eQVzz, for the excited level's tabulated quadrupole moment Q of −132 mb (Stone, IAEA, INDC(NDS)-0833, 2021). A site's number counts its element's sites in the structure's order.", "The hyperfine field rests on the calculated magnetic order, leaves out its orbital and dipolar parts, and isn't given as a value. At Sb in Pd₂MnSb it was 15% too large (Phys. Rev. C 13, OSTI 7362589).", "The isomer shift is against CaSnO₃ or SnO₂, from the density at the nucleus by a straight line that is fitted to the measured shifts of 27 sites. How well it ranks similar crystals hasn't been tested.", "Spin–orbit coupling is left out, which can move the gradients at and beside Sn. In our tests it moved some heavy elements' by next to nothing, and Bi's in Bi₂Se₃ by over half.", "The gradients are those of the magnetic state, whose order, uneven filling of the orbitals or slight distortion can give a site a gradient or an asymmetry that the structure's symmetry forbids.", "Where the asymmetry is near 1, the signs and Vzz's axis say little."], "caution": "The crystal's structure or ground state is in some doubt; see the notes after the results.", "values": {"sites": {"Sn1": {"isomer_shift_mm_per_s": 1.88, "quadrupole_splitting_mm_per_s": -0.31, "Vzz_1e21_V_per_m2": 3.35, "asymmetry": 0.89, "Vzz_axis": "along a (towards a neighbouring Al)", "contact_hyperfine_field_T": null}, "Sn2": {"isomer_shift_mm_per_s": 1.69, "quadrupole_splitting_mm_per_s": 0.5, "Vzz_1e21_V_per_m2": -6.07, "asymmetry": 0.13, "Vzz_axis": "along c", "contact_hyperfine_field_T": null}}, "mean_isomer_shift_mm_per_s": 1.79}, "structure": {"cell": {"a": 9.636, "b": 9.782, "c": 10.847}, "sites": [["Y", "8l", 0, 0.2024, 0.1773], ["Y", "8m", 0.3015, 0, 0.2415], ["Y", "8n", 0.3138, 0.2792, 0], ["Al", "4e", 0.1457, 0, 0], ["Al", "4i", 0, 0, 0.3808], ["Sn", "2b", 0, 0.5, 0.5], ["Sn", "2d", 0.5, 0, 0.5]], "relaxed_in": "r²SCAN", "starting_structure": "a calculated one from the Alexandria database"}, "ground_state": {"method": "r²SCAN", "program": "dft", "energy_above_hull_meV_per_atom": 44, "magnetic_order": "antiferromagnetic", "kind_of_order_is_decided_in_this_method": false}, "notes_on_the_results": {"notes": ["At Sn1 the calculation gives a contact hyperfine field of size 3.7 T.", "At Sn2 the calculation gives a contact hyperfine field of size 8.7 T.", "The remaining notes are on the crystal's structure and ground state.", "Only some starts reach its moments, and DFT often gives such a metal moments that the real one lacks, so this one's may not be real."]}, "run_times": {"this_property": ["r²SCAN single point with electric field gradients (36 atoms, 96 k-points, spin-polarised): 2.6 min on 16 vCPUs (Intel Xeon).", "r²SCAN single point with electric field gradients on a coarser k-mesh as a check (36 atoms, 54 k-points, spin-polarised): 3.4 min on 4 vCPUs (Intel Xeon).", "Together these used 56 vCPU-minutes."]}}